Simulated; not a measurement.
{"formula": "OsAs2", "space_group": "Pnnm", "property": "relaxed structure and ground state", "method": {"name": "r²SCAN", "program": "VASP 6.6.1", "in_general": "The crystal is relaxed with density functional theory in VASP, a plane-wave PAW code, using r²SCAN, a meta-GGA functional, with spin. DFT starts from a learned potential's guess (PET-MAD or PET-OMat) where that lies near the starting structure, and from the starting structure too where the guess goes far. A few collinear magnetic orders are tried wherever a moment survives, and the relaxation keeps the starting symmetry unless such an order lowers it. All this is at 0 K, for perfectly ordered crystals, without zero-point energy, spin–orbit coupling, a Hubbard U or long-range dispersion forces. VASP gives the energies, forces and stresses, and our own optimiser moves the atoms and the cell, with the stress corrected for the finite cutoff."}, "structure": {"cell": {"a": 5.423, "b": 6.21, "c": 3.042}, "sites": [["Os", "2a", 0, 0, 0], ["As", "4g", 0.1713, 0.3663, 0]], "relaxed_in": "r²SCAN", "starting_structure": "a measured one from the Crystallography Open Database", "before_relaxation": {"space_group": "Pnnm", "cell": {"a": 5.412, "b": 6.19, "c": 3.013}, "sites": [["Os", "2a", 0, 0, 0], ["As", "4g", 0.1701, 0.3671, 0]]}}, "values": {"volume_Å3_per_atom": 17.08, "density_g_per_cm3": 11.02, "formation_energy_eV_per_atom": -0.287, "cohesive_energy_eV_per_atom": 4.87, "band_gap_eV": 0.8, "least_direct_gap_eV": 1.06, "magnetic_order": "none"}, "measured": ["Measured at an unlisted temperature: a = 5.412 Å, b = 6.190 Å and c = 3.013 Å (Acta Chemica Scandinavica A 31, 253, 1977; COD 9009917). The relaxed volume is 1.5% larger. In the measured cell, the relaxed fractional coordinates put every atom within 0.01 Å of its measured place."], "notes_on_the_results": {"notes": ["Relaxed OsAs₂: space group Pnnm, 6 atoms in the primitive cell, 17.08 Å³ per atom, 11.02 g/cm³", "Neighbours: Os has 6 As (2 at 2.46 and 4 at 2.49 Å) and 2 Os at 3.04 Å [OsAs₆ octahedron, angles 75 to 105°]. As has 3 Os (1 at 2.46 and 2 at 2.49 Å) and 1 As at 2.49 Å.", "Formation energy: −0.287 eV per atom, from hcp Os (space group P6_3/mmc) and black As (space group Cmce, not its usual form).", "Magnetism: no moments survive from a start with parallel spins.", "Band gap (r²SCAN): 0.80 eV, indirect, from a point near k = (0, 0.37, 0.19) to a point near k = (0, 0, 0.2). The least direct gap is 1.06 eV, at a point near k = (0.01, 0.25, 0.22). Here k is in the reciprocal axes of the conventional cell."]}, "run_times": {"this_calculation": ["The learned potential PET-MAD, first guess at the structure, which DFT may not use (6 atoms): 12 s on 4 vCPUs (AMD EPYC).", "VASP, r²SCAN single point, 2 runs (6 atoms): 70 s (54 k-points, spin-polarised, light settings) and 91 s (200 k-points) on 4 vCPUs (AMD EPYC).", "The learned potential PET-OMat, finite-difference Hessian to precondition DFT's relaxation (6 atoms): 9 s on 4 vCPUs (AMD EPYC).", "VASP, r²SCAN relaxation (6 atoms, 54 k-points, 5 steps): 3.1 min on 4 vCPUs (AMD EPYC).", "VASP, r²SCAN single point with band energies (6 atoms, 200 k-points, bands at 254 k-points): 2.5 min on 16 vCPUs (AMD EPYC).", "Together these used 65 vCPU-minutes."]}}